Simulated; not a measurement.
{"formula": "Ba4PtTi2O10", "space_group": "Cmce", "property": "point defect", "of": {"defect": "La on Ba's site", "site": ["Ba", "8f", 0, 0.0306, 0.3593]}, "method": {"name": "HSE06 supercell at one k-point, with the atoms held where r²SCAN left them after a search in PBEsol, and corrected for its size", "program": "VASP 6.6.1, with our DFT code for the band gap and the permittivities, and pydefect 0.10.1 for the correction"}, "notes": ["Where La has a partly filled d or f shell, its levels are less sure, since its structures and spins come from semilocal functionals, and a hybrid too can misplace such a shell.", "This La has its usual valence at a charge of +1, so at −1 the last electrons may be trapped on the host's atoms beside it. Only the nearest neighbours are listed, so longer bonds may be left out.", "In such a compound of Pt and Ti, HSE06's gap may be too wide as well as too narrow, and the levels' depths err with it.", "The remaining notes are on the crystal's structure and ground state.", "In our tests on compounds of Rh, Ir, Pd, Pt or Au with oxygen or a halogen, the gap in r²SCAN was typically 30 to 50% narrower than HSE06's, which may itself be too wide.", "With spin–orbit coupling a gap in r²SCAN is usually too narrow, so it needn't be nearer the real one than the gap without."], "caution": "The crystal's structure or ground state is in some doubt; see the notes after the results.", "structure": {"cell": {"a": 5.786, "b": 13.403, "c": 13.134}, "sites": [["Ba", "8f", 0, 0.0306, 0.3593], ["Ba", "8f", 0, 0.2346, 0.1049], ["Pt", "4a", 0, 0, 0], ["Ti", "8f", 0, 0.1368, 0.8444], ["O", "8e", 0.25, 0.3767, 0.25], ["O", "8f", 0, 0.0352, 0.151], ["O", "8f", 0, 0.2302, 0.351], ["O", "16g", 0.2251, 0.1095, 0.9615]], "relaxed_in": "r²SCAN", "starting_structure": "a calculated one from the Materials Project"}, "values": {"host_band_gap_eV": 3.71, "stable_charges": [1, -1], "transition_levels": [{"charges": "+1/-1", "above_valence_band_eV": 2.63, "below_conduction_band_eV": 1.08}]}, "ground_state": {"method": "r²SCAN", "program": "our DFT code", "energy_above_hull_meV_per_atom": 0, "magnetic_order": "none"}, "notes_on_the_results": {"notes": ["Charges from +1 to −1 were calculated, in a supercell of 102 atoms whose images lie 11.0 Å apart. There, at one mean-value k-point, away from Γ, VASP relaxed 13 defect structures with PBEsol, and then, with r²SCAN, the best at each charge that the defect held. A relaxation stops, often at its first step in the second functional, once it is predicted to gain under 4 meV more in the first or 8 meV in the second, and that gain is counted. One that runs out of steps may have up to 50 meV left. The size correction (after Kumagai and Oba) uses a static permittivity of 17 to 35 by axis. Of two sites it is on the one that is lowest at a charge of +1, by 0.29 eV in PBEsol. Its other charges were started only there, and on another site its levels may differ.", "VASP then ran HSE06 on three of the defect's structures and on the perfect cell, with the atoms held. Those are the states that were stable in r²SCAN or might become so, with any other spin that lay lowest in PBEsol but that neither of the two could hold, and the hybrid hasn't tested any other charge. The valence-band top is the perfect cell's highest level, moved by r²SCAN's step from its k-point to the true top, and the gap of 3.7 eV is HSE06's by our DFT code. These values leave out spin–orbit coupling, which narrows the ground state's gap by 0.11 eV.", "As the Fermi level rises through the gap, the defect's charge goes from +1 to −1. (+1/−1) lies 2.63 eV above the valence-band top and 1.08 eV below the conduction-band bottom. It takes more than one electron at once (negative U), and there the charge 0 lies 0.13 eV higher.", "Counting from the valence-band top, the study from r²SCAN's energies, in the same gap, has (+1/−1) at 2.65 eV.", "At a charge of +1, it has 10 O at 2.47 to 3.19 Å, where Ba had 10 O at 2.68 to 3.03 Å. At a charge of −1, it has 10 O at 2.07 to 2.99 Å, where Ba had 10 O at 2.68 to 3.03 Å, and one O atom has moved 1.0 Å towards the defect's site.", "The remaining notes are on the crystal's structure and ground state.", "The ground state's band edges weren't searched for again with spin–orbit coupling, so its gap with that may be too wide."], "on_the_method": {"known_error": "Twenty donors' levels were 0.13 eV from measured ones on average, but the eight deeper than 0.1 eV were 0.3 off and the worst 1.2."}}, "run_times": {"this_property": ["Our DFT code, HSE06 single point with band energies (34 atoms, 24 k-points, bands at 1 k-point): 3.3 min on 32 vCPUs (AMD EPYC).", "Our DFT code, r²SCAN single point with band energies (34 atoms, 75 k-points, bands at 4 k-points): 15 s on 16 vCPUs (AMD EPYC).", "Our DFT code, r²SCAN DFPT Γ-point phonons, permittivity and Born charges with their ground state (34 atoms, 30 k-points, further k-points of its own for the field's response): 3.3 min on 16 vCPUs (AMD EPYC).", "pydefect, finite-size charge corrections, 14 runs: 2 to 3 s each on 4 vCPUs (AMD EPYC), summing to 41 s.", "Its runs, timed or not, include those on the perfect crystal, and the semilocal search for the defect's structures."]}}